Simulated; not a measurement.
{"formula": "Ca2MnSbO6", "space_group": "P2_1/m", "property": "Mössbauer parameters", "of": {"nucleus": "121Sb"}, "method": {"name": "r²SCAN", "program": "dft", "known_error": "In our tests its isomer shifts missed 16 measured ones by 0.5 mm/s on average, and its quadrupole couplings missed 83 measured ones of various elements, three of them Sb's, by 10% in the median."}, "notes": ["The parameters are for atoms at rest. Velocities are for the γ ray of 37.13 keV. They are calculated without the U, on the structure and in the magnetic order that r²SCAN+U gave. The coupling is eQVzz, for the ground level's tabulated quadrupole moment Q of −543 mb (Stone, IAEA, INDC(NDS)-0833, 2021).", "The hyperfine field rests on the calculated magnetic order, leaves out its orbital and dipolar parts, and isn't given as a value. At Sb in Pd₂MnSb it was 15% too large (Phys. Rev. C 13, OSTI 7362589).", "The isomer shift is against InSb, from the density at the nucleus by a straight line that is fitted to the measured shifts of 16 sites. In our tests that line put InSb itself at +0.47 mm/s, and not at zero. How well it ranks similar crystals hasn't been tested.", "Spin–orbit coupling is left out, which can move the gradients at and beside Sb. In our tests it moved some heavy elements' by next to nothing, and Bi's in Bi₂Se₃ by over half.", "The gradients are those of the magnetic state, whose order, uneven filling of the orbitals or slight distortion can give a site a gradient or an asymmetry that the structure's symmetry forbids.", "Where the asymmetry is near 1, the signs and Vzz's axis say little.", "The remaining notes are on the crystal's structure and ground state.", "A real form can lie above another if it is made at high pressure or temperature. DFT can also misrank two forms, as r²SCAN puts rutile above anatase, and hcp Co above bcc.", "In our tests on oxides, the gap in r²SCAN with a U missed measured ones by 0.5 eV on average, and was about as often too wide as too narrow.", "r²SCAN+U can choose the wrong magnetic order, or give one to a crystal that really has none."], "caution": "The crystal's structure or ground state is in some doubt; see the notes after the results.", "structure": {"cell": {"a": 5.525, "b": 7.615, "c": 5.613, "beta": 93.96}, "sites": [["Ca", "2e", 0.0205, 0.25, 0.56], ["Ca", "2e", 0.5081, 0.25, 0.0388], ["Mn", "2a", 0, 0, 0], ["Sb", "2d", 0.5, 0, 0.5], ["O", "2e", 0.6018, 0.25, 0.4625], ["O", "2e", 0.9194, 0.25, 0.9653], ["O", "4f", 0.1977, 0.0473, 0.2966], ["O", "4f", 0.32, 0.0497, 0.7787]], "relaxed_in": "r²SCAN+U (U = 1.7 eV on Mn)", "starting_structure": "a calculated one from the Materials Project"}, "values": {"sites": {"Sb": {"isomer_shift_mm_per_s": 8.03, "quadrupole_coupling_mm_per_s": 5.27, "Vzz_1e21_V_per_m2": -12.0, "asymmetry": 0.82, "Vzz_axis": "towards a neighbouring O", "contact_hyperfine_field_T": null}}}, "ground_state": {"method": "r²SCAN+U", "program": "dft", "energy_above_hull_meV_per_atom": 14, "magnetic_order": "antiferromagnetic"}, "notes_on_the_results": {"notes": ["At Sb the calculation gives a contact hyperfine field of zero.", "By Löwdin's projections, Sb's valence shell holds 0.95 s and 1.80 p electrons, of which the p orbital along the axis of Vzz holds 0.61 electrons, and the two across it 0.60 each on average. These counts move charge from anions to cations, so they compare only between sites with like neighbours, and to about 0.03 electron. In our tests an imbalance of under 0.2 electron followed the gradient poorly. In a few test crystals an s electron was worth about −19 mm/s of shift, and a p electron +1.", "The remaining notes are on the crystal's structure and ground state.", "Another structure of this formula, one from the Materials Project in space group P-1, lies 13 meV per atom below the crystal.", "The electrons with a U may settle in several states, and this is the lowest that a search found in this cell."]}, "run_times": {"this_property": ["r²SCAN single point, 3 runs (40 atoms, spin-polarised): from 32 s (24 k-points) to 81 s (90 k-points) on 16 vCPUs (AMD EPYC), summing to 3.1 min.", "r²SCAN single point with electric field gradients (40 atoms, 90 k-points, spin-polarised): 54 s on 16 vCPUs (AMD EPYC).", "Together these used 64 vCPU-minutes."]}}